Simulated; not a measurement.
{"formula": "La2Ru2GaSn", "space_group": "Cm", "property": "Mössbauer parameters", "of": {"nucleus": "119Sn"}, "method": {"name": "r²SCAN", "program": "dft", "known_error": "In our tests its isomer shifts missed 27 measured ones by 0.12 mm/s on average, and its splittings were typically a quarter off, and too large for tin(II)."}, "notes": ["The parameters are for atoms at rest. Velocities are for the γ ray of 23.87 keV. The splitting has the sign of eQVzz, for the excited level's tabulated quadrupole moment Q of −132 mb (Stone, IAEA, INDC(NDS)-0833, 2021).", "The isomer shift is against CaSnO₃ or SnO₂, from the density at the nucleus by a straight line that is fitted to the measured shifts of 27 sites. How well it ranks similar crystals hasn't been tested.", "Spin–orbit coupling is left out, which can move the gradients at and beside Sn. In our tests it moved some heavy elements' by next to nothing, and Bi's in Bi₂Se₃ by over half.", "Where the asymmetry is near 1, the signs and Vzz's axis say little."], "structure": {"cell": {"a": 11.628, "b": 4.775, "c": 5.125, "beta": 105.2}, "sites": [["La", "2a", 0, 0, 0], ["La", "2a", 0.254, 0, 0.6576], ["Ru", "2a", 0.3088, 0, 0.1692], ["Ru", "2a", 0.9329, 0, 0.4683], ["Ga", "2a", 0.7217, 0, 0.1601], ["Sn", "2a", 0.5381, 0, 0.4997]], "relaxed_in": "r²SCAN", "starting_structure": "a calculated one from the Open Quantum Materials Database"}, "values": {"sites": {"Sn": {"isomer_shift_mm_per_s": 1.82, "quadrupole_splitting_mm_per_s": -1.53, "Vzz_1e21_V_per_m2": 16.3, "asymmetry": 0.91, "Vzz_axis": "at 90° to its shortest bond (to Ru)"}}}, "ground_state": {"method": "r²SCAN", "program": "dft", "energy_above_hull_meV_per_atom": 36, "magnetic_order": "none"}, "notes_on_the_results": {"notes": ["By Löwdin's projections, Sn's valence shell holds 1.33 s and 2.76 p electrons, of which the p orbital along the axis of Vzz holds 0.85 electrons, and the two across it 0.95 each on average. These counts move charge from anions to cations, so they compare only between sites with like neighbours, and to about 0.03 electron. In our tests an imbalance of under 0.2 electron followed the gradient poorly. In a few test crystals an s electron was worth about +3.6 mm/s of shift, and a p electron −0.4."]}, "run_times": {"this_property": ["r²SCAN single point with electric field gradients, 2 runs (6 atoms): 35 s (1,620 k-points) and 55 s (3,120 k-points) on 16 vCPUs (AMD EPYC).", "r²SCAN single point (6 atoms, 750 k-points): 80 s on 4 vCPUs (AMD EPYC).", "Together these used 29 vCPU-minutes."]}}